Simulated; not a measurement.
{"formula": "NiIrAsO6", "space_group": "P-31c", "property": "Mössbauer parameters", "of": {"nucleus": "193Ir"}, "method": {"name": "r²SCAN", "program": "dft", "known_error": "These runs use the DFT code's usual PAW data, as the ground state did."}, "notes": ["The hyperfine field rests on the calculated magnetic order, leaves out its orbital and dipolar parts, which can be as large, and isn't given as a value. It has hardly been tested at this nucleus, and may be several times off.", "Spin–orbit coupling is left out, which can move the gradients at and beside Ir. In our tests it moved some heavy elements' by next to nothing, and Bi's in Bi₂Se₃ by over half.", "The gradients are those of the magnetic state, whose order, uneven filling of the orbitals or slight distortion can give a site a gradient or an asymmetry that the structure's symmetry forbids.", "The gradient at Ir depends on how its open d shell is filled, which spin–orbit coupling, left out here, can change. In our tests on four salts of Fe with nearly degenerate d orbitals, the splittings were mostly 1.6 to 3 times too large.", "The remaining notes are on the crystal's structure and ground state.", "The magnetic orders were compared without spin–orbit coupling, which is strong on Ir, and can change which is lowest.", "r²SCAN+U can choose the wrong magnetic order, or give one to a crystal that really has none."], "caution": "The crystal's structure or ground state is in some doubt; see the notes after the results.", "values": {"sites": {"Ir": {"isomer_shift_mm_per_s": -0.13, "quadrupole_splitting_mm_per_s": 0.5, "Vzz_1e21_V_per_m2": 3.25, "asymmetry": 0, "Vzz_axis": "along c", "contact_hyperfine_field_T": null}}}, "structure": {"cell": {"a": 4.964, "c": 8.649}, "sites": [["Ni", "2b", 0, 0, 0], ["Ir", "2c", "1/3", "2/3", 0.25], ["As", "2d", "2/3", "1/3", 0.25], ["O", "12i", 0.0166, 0.3611, 0.6334]], "relaxed_in": "r²SCAN+U (U = 2.4 eV on Ni)", "starting_structure": "a calculated one from the Alexandria database"}, "ground_state": {"method": "r²SCAN+U", "program": "dft", "energy_above_hull_meV_per_atom": 77, "magnetic_order": "ferrimagnetic"}, "notes_on_the_results": {"notes": ["The parameters are for atoms at rest. Velocities are for the γ ray of 73 keV. They are calculated without the U, on the structure and in the magnetic order that r²SCAN+U gave. The splitting has the sign of eQVzz, for the ground level's tabulated quadrupole moment Q of +751 mb (Stone, IAEA, INDC(NDS)-0833, 2021).", "At Ir the calculation gives a contact hyperfine field of size 47.8 T.", "By Löwdin's projections in the DFT code, Ir's d orbitals hold 6.80 electrons, and dxy + dx²−y² − (dxz + dyz)/2 − dz² is −0.15, with z along the axis of Vzz. These counts move charge from anions to cations, so they compare only between sites with like neighbours, and to about 0.03 electron. A positive imbalance makes Vzz more positive, but uneven p orbitals, which aren't counted, often outweigh it.", "The isomer shift is against Ir metal, from the density at the nucleus by a straight line that is fitted to the measured shifts of 7 sites. So few sites make the known error itself unsure, and five of them are complex ions, which we calculated in salts of our own choice.", "The remaining notes are on the crystal's structure and ground state.", "The Ir ions lie on a symmetry axis and, by a rough count from the net moment, may have their d level partly filled, and no run started from a Jahn–Teller distortion that alternates from ion to ion. So r²SCAN+U could have missed a gap that needs such a distortion, or an order of the orbitals or charges.", "The electrons with a U may settle in several states, and this is the lowest that a search found in this cell.", "The crystal comes out as a metal with its U, which suits insulators: a U favours moments, and an order of charges or orbitals that would open a gap can be missed.", "We don't give the band gap with spin–orbit coupling, which is in doubt."]}, "run_times": {"this_property": ["r²SCAN single point with electric field gradients (18 atoms, 1,296 k-points, spin-polarised): 92 s on 16 vCPUs (Intel Xeon).", "r²SCAN single point with electric field gradients on a coarser k-mesh as a check (18 atoms, 600 k-points, spin-polarised): 2.6 min on 4 vCPUs (Intel Xeon).", "r²SCAN single point (18 atoms, 75 k-points, spin-polarised): 23 s on 4 vCPUs (AMD EPYC).", "r²SCAN single point, 2 runs (18 atoms, 600 k-points, spin-polarised): 31 to 35 s each on 16 vCPUs (AMD EPYC).", "Together these used 54 vCPU-minutes."]}}